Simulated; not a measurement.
{"formula": "Pd15In4Bi", "space_group": "P4/mmm", "property": "plasma frequency and Fermi velocity", "method": {"name": "r²SCAN", "program": "The DFT code and BoltzTraP2 26.3.1", "known_error": "In our tests on 28 metals, its plasma frequencies missed the measured ones by 13% in the median and were mostly too high, most of all in the magnets Fe and FeSn, at 1.7 and 2.6 times the measured."}, "notes": ["BoltzTraP2 interpolated the bands from 1143 irreducible k-points. The sums over the Fermi surface are at 300 K, without spin–orbit coupling. The plasma frequency is Drude's, unscreened. All electrons are taken to have one mean free path λ, which isn't calculated. Correlations that make electrons heavier are left out."], "values": {"plasma_frequency_eV": 3.4, "rms_fermi_velocity_1e5_m_per_s": 3.3, "resistivity_times_mean_free_path_1e-16_ohm_m2": 17.3, "lowest_plasma_frequency_eV": 2.79, "highest_plasma_frequency_eV": 3.67, "resistivity_times_mean_free_path_along_best_axis_1e-16_ohm_m2": 15.0, "resistivity_times_mean_free_path_along_worst_axis_1e-16_ohm_m2": 24.8}, "structure": {"cell": {"a": 4.02, "c": 20.066}, "sites": [["Pd", "1a", 0, 0, 0], ["Pd", "2e", 0, 0.5, 0.5], ["Pd", "2g", 0, 0, 0.2022], ["Pd", "2g", 0, 0, 0.4012], ["Pd", "4i", 0, 0.5, 0.104], ["Pd", "4i", 0, 0.5, 0.3025], ["In", "2h", 0.5, 0.5, 0.2049], ["In", "2h", 0.5, 0.5, 0.4013], ["Bi", "1c", 0.5, 0.5, 0]], "relaxed_in": "r²SCAN", "starting_structure": "a calculated one from the Alexandria database"}, "ground_state": {"method": "r²SCAN", "program": "dft", "energy_above_hull_meV_per_atom": 21, "magnetic_order": "none"}, "notes_on_the_results": {"notes": ["The plasma frequency is 3.67 eV in the ab plane and 2.79 along c, with a root mean square of 3.40. On their own k-mesh, these sums have 0.66 states per eV and atom at the Fermi level.", "The resistivity times λ is 15.0 × 10⁻¹⁶ Ω m² in the ab plane and 24.8 along c, with a harmonic mean of 17.3."]}, "run_times": {"this_property": ["r²SCAN single point with band energies, 11 runs (20 atoms, 144 k-points): from 18 s (bands at 40 k-points) to 1.7 min (bands at 320 k-points) on 16 vCPUs, summing to 10 min.", "BoltzTraP2, band interpolation and Boltzmann transport, 5 runs (20 atoms): from 5 s (15 bands, 40 irreducible k-points) to 19 s (15 bands, 1,143 irreducible k-points) on 4 vCPUs (AMD EPYC), summing to 45 s.", "Together these used 2.8 vCPU-hours."]}}